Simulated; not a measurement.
{"film": "amorphous In–Zn oxide (In:Zn = 1:3)", "defect": "none", "method": "Plane-wave PAW DFT in VASP 6.6.1, with the potentials In_d, Ga_d_GW, Zn, O and H, at 450 eV, in a periodic amorphous cell of about 72 metal atoms, made self-consistent at the one k-point (¼, ¼, ¼). Each run begins with a rough one in PBEsol, which in a charged cell gives a BRMIX warning, as it starts from neutral atoms. Every run is a single point at a structure that r²SCAN relaxed in our DFT code, in a cell that a learned potential had quenched. r²SCAN and LAK are meta-GGAs, and HSE06 is a screened hybrid. A shift is a core electron's binding energy, as XPS sees it, less its element's mean in the perfect cell. An initial-state shift has no hole, and is that of the depth of r²SCAN's 1s level, for the metals too. A shift with the hole comes from the cost in total energy of taking an electron from one atom's O 1s, In 3d, Ga 2p or Zn 2p shell and out of the cell, while the valence electrons relax, without spin, and the atoms and the other core electrons are held. That cost less the 1s level's depth is set against its mean over eight O, or two atoms of that metal, drawn at random from the perfect cell, and the difference is added to the initial-state shift. So a cell's drawn atoms of one element have the same mean shift in every method, and the methods' agreement on the metals is partly by construction. The crystals were relaxed in r²SCAN in VASP, and then run likewise. In, Ga and Zn count as bonded to O within 2.65, 2.35 and 2.5 Å, and to H within 2.45, 2.2 and 2.25, and H to O within 1.3.", "film's_making": "The film is modelled by 7 cubic, periodic and stoichiometric cells of 153 atoms, with no surface and no hydrogen of their own. A learned potential cooled each from a melt, at 30 K/ps from 1,900 to 700 K, at no pressure. Most compositions were cooled more slowly, but those like this one then tend to crystallise. 3 more of this film's cells were dropped for beginning to crystallise. r²SCAN relaxed the cells to zero pressure, though a cube keeps a shear stress of about 1 GPa, and aged them: it put a vacancy (neutral, and +2) or a proton at each O, or a hydride beside each metal atom, relaxed, undid that and relaxed again, and kept any form that was over 0.04 eV lower with no O–O or metal–metal bond. A wider search can still find lower ones. A sputtered or ALD film isn't made so, and its structure may differ.", "known_errors": "An initial-state shift can have the wrong sign beside a defect: in our first 450 or so defects, r²SCAN's hole added 0.4 to 1.0 eV at a hydroxyl, and took 0.3 to 1.0 eV from a metal with trapped electrons, 0.2 ± 0.1 from a hydride's metal and 0.1 ± 0.2 from an O beside a vacancy. Beside a charged defect that was alone, with no free carriers, the shifts would be roughly 0.2 eV higher for each positive charge and lower for each negative one, which can be 100% of them, and that isn't added. The few drawn atoms leave the zero of the shifts with a hole unsure by about 0.04 eV, or 8% of a shift of 0.5 eV. In five defects' cells, a cutoff of 600 eV or four k-points moved r²SCAN's shifts by at most 0.01 eV, or 2% of their mean size. Between gases, such shifts were within about 5% of those of PySCF with all electrons, though each metal had only two or three gases. No larger cell was tried, and no second code has repeated a film.", "lab_check": "Against hydroxyls' measured O 1s shifts in eight crystalline hydroxides and oxyhydroxides, r²SCAN's were 14% (0.16 eV) off on average, mostly too small, which passes our bar of 25%. LAK's and HSE06's were 12% off. In amorphous InGaZnO₄, ZnGa₂O₄ and ZnAl₂O₄, seven separations of O 1s from a metal's line, less the same in that metal's own oxide, were 92% (0.23 eV) off in r²SCAN, which misses that bar, though the sources themselves scatter by 0.1 to 0.3 eV. The shifts of metal–metal bonds in GaSe and InSe had the right sign and were 33% too small, but are too few for a test. No shift at a vacancy or a hydride was checked.", "series": "XPS shifts: perfect cells of amorphous In–Zn oxide (In:Zn = 1:3)", "cell": {"name": "cell 2", "atoms": "In18 Zn54 O81", "side_Å": 12.27, "film's_density_g/cm³": 6.03}, "atoms": [{"line": "In 3d of atom 0", "neighbours": "O at 2.13, 2.14, 2.16, 2.21, 2.22 and 2.38 Å; nearest metal Zn at 3.02 Å", "initial-state_shift_in_r²SCAN_eV": -0.22, "shift_with_the_hole_eV": {"r²SCAN": -0.17, "LAK": -0.18, "HSE06": -0.19}}, {"line": "In 3d of atom 3", "neighbours": "O at 2.14, 2.18, 2.19, 2.21, 2.24 and 2.62 Å; nearest metal Zn at 3.14 Å", "initial-state_shift_in_r²SCAN_eV": 0.17, "shift_with_the_hole_eV": {"r²SCAN": 0.13, "LAK": 0.14, "HSE06": 0.15}}, {"line": "Zn 2p of atom 32", "neighbours": "O at 1.94, 1.96, 1.98 and 2.02 Å; nearest metal Zn at 2.92 Å", "initial-state_shift_in_r²SCAN_eV": 0.09, "shift_with_the_hole_eV": {"r²SCAN": 0.12, "LAK": 0.13, "HSE06": 0.13}}, {"line": "Zn 2p of atom 44", "neighbours": "O at 1.89, 1.98, 2.00 and 2.03 Å; nearest metal Zn at 2.61 Å", "initial-state_shift_in_r²SCAN_eV": 0.09, "shift_with_the_hole_eV": {"r²SCAN": 0.05, "LAK": 0.05, "HSE06": 0.05}}, {"line": "O 1s of atom 77", "neighbours_(and_how_many_O_each_metal_has)": "Zn at 1.98 Å (4 O), In at 2.12 Å (5 O), In at 2.13 Å (5 O), In at 2.31 Å (6 O)", "initial-state_shift_in_r²SCAN_eV": -0.36, "shift_with_the_hole_eV": {"r²SCAN": -0.32, "LAK": -0.31, "HSE06": -0.31}}, {"line": "O 1s of atom 87", "neighbours_(and_how_many_O_each_metal_has)": "Zn at 1.89 Å (4 O), Zn at 1.94 Å (4 O), Zn at 1.98 Å (4 O), Zn at 2.08 Å (4 O)", "initial-state_shift_in_r²SCAN_eV": 0.41, "shift_with_the_hole_eV": {"r²SCAN": 0.53, "LAK": 0.54, "HSE06": 0.52}}, {"line": "O 1s of atom 90", "neighbours_(and_how_many_O_each_metal_has)": "Zn at 1.92 Å (4 O), In at 2.23 Å (6 O), In at 2.24 Å (5 O), In at 2.38 Å (6 O)", "initial-state_shift_in_r²SCAN_eV": 0.05, "shift_with_the_hole_eV": {"r²SCAN": -0.07, "LAK": -0.03, "HSE06": -0.06}}, {"line": "O 1s of atom 94", "neighbours_(and_how_many_O_each_metal_has)": "Zn at 1.96 Å (4 O), Zn at 2.05 Å (4 O), In at 2.07 Å (5 O), Zn at 2.36 Å (5 O), Zn at 2.44 Å (5 O)", "initial-state_shift_in_r²SCAN_eV": 0.12, "shift_with_the_hole_eV": {"r²SCAN": 0.06, "LAK": 0.06, "HSE06": 0.08}}, {"line": "O 1s of atom 97", "neighbours_(and_how_many_O_each_metal_has)": "Zn at 1.95 Å (5 O), Zn at 1.96 Å (4 O), Zn at 1.97 Å (5 O), Zn at 1.97 Å (4 O)", "initial-state_shift_in_r²SCAN_eV": -0.01, "shift_with_the_hole_eV": {"r²SCAN": 0.14, "LAK": 0.11, "HSE06": 0.11}}, {"line": "O 1s of atom 105", "neighbours_(and_how_many_O_each_metal_has)": "Zn at 1.94 Å (4 O), Zn at 2.02 Å (5 O), Zn at 2.03 Å (4 O), Zn at 2.07 Å (4 O)", "initial-state_shift_in_r²SCAN_eV": 0.4, "shift_with_the_hole_eV": {"r²SCAN": 0.38, "LAK": 0.39, "HSE06": 0.37}}, {"line": "O 1s of atom 121", "neighbours_(and_how_many_O_each_metal_has)": "Zn at 1.98 Å (4 O), Zn at 2.04 Å (4 O), Zn at 2.15 Å (5 O), In at 2.29 Å (5 O), Zn at 2.29 Å (5 O)", "initial-state_shift_in_r²SCAN_eV": -0.14, "shift_with_the_hole_eV": {"r²SCAN": -0.22, "LAK": -0.23, "HSE06": -0.23}}, {"line": "O 1s of atom 146", "neighbours_(and_how_many_O_each_metal_has)": "Zn at 2.08 Å (5 O), Zn at 2.09 Å (5 O), In at 2.10 Å (5 O), In at 2.12 Å (5 O)", "initial-state_shift_in_r²SCAN_eV": -0.34, "shift_with_the_hole_eV": {"r²SCAN": -0.38, "LAK": -0.4, "HSE06": -0.37}}], "initial-state_shifts_of_all_its_atoms_in_r²SCAN_eV": {"In": {"atoms": 18, "standard_deviation": 0.22, "least": -0.43, "most": 0.37, "mean_by_neighbours,_where_three_or_more_have_them": {"the 10 with 5 O": 0.03, "the 8 with 6 O": -0.04}}, "Zn": {"atoms": 54, "standard_deviation": 0.25, "least": -0.51, "most": 0.69, "mean_by_neighbours,_where_three_or_more_have_them": {"the 38 with 4 O": 0.03, "the 15 with 5 O": -0.11}}, "O": {"atoms": 81, "standard_deviation": 0.27, "least": -0.74, "most": 0.61, "mean_by_neighbours,_where_three_or_more_have_them": {"the 3 with In2Zn": -0.47, "the 17 with In2Zn2": 0.12, "the 5 with In3Zn": -0.07, "the 30 with InZn3": 0.04, "the 7 with InZn4": -0.11, "the 15 with Zn4": -0.05}}}, "mean_binding_energy_of_O_1s_less_a_metal_line's,_less_the_same_in_its_crystalline_oxide_eV": {"In 3d, against In₂O₃": {"r²SCAN": 0.03, "LAK": -0.02, "HSE06": -0.01}, "Zn 2p, against ZnO": {"r²SCAN": -0.44, "LAK": -0.44, "HSE06": -0.42}}, "mean_seconds_for_one_hole_on_16_vCPUs,_with_the_last_two_starting_from_r²SCAN's_orbitals": {"the start in PBEsol": 176, "r²SCAN": 311, "LAK": 498, "HSE06": 2013}, "run_times": ["r²SCAN ground state, with core levels and field gradients, in VASP (153 atoms): 330 s on 16 vCPUs (Intel Xeon).", "single points with a core hole in r²SCAN, then LAK, then HSE06, in VASP, 12 runs (153 atoms): 1,922 to 3,772 s each on 16 vCPUs (AMD EPYC, Intel Xeon).", "LAK ground state, with core levels and field gradients, in VASP (153 atoms): 454 s on 16 vCPUs (Intel Xeon).", "HSE06 ground state, with core levels and field gradients, in VASP (153 atoms): 1,700 s on 16 vCPUs (AMD EPYC)."]}